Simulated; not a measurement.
{"series": "Scattering at the faces of W (bcc), with an ordered layer of H, with one on each of the face's smallest repeats", "what_changes": "the face", "about": "These values are gathered from the members' own records, and the series may have further members that aren't given here. A pair of members is compared in the methods that have both. The methods disagree on it if two put it in opposite orders, each by more than any stated margin, and it's otherwise too close to tell if one is within that margin. Signs are counted likewise. A percentage is null where the mean size is within the margin. Agreement between methods doesn't show that they're right.", "quantities": [{"quantity": "drift_lost", "methods_and_checks": ["Plane-wave PAW DFT in the DFT code gave the probabilities with which the face reflects each Bloch state at the Fermi level of a half-infinite crystal into each other one. Boltzmann's equation then gave what that costs a current along the face, with the crystal's own band velocities and one mean free path for all states. Nothing is fitted. Structures were relaxed in r²SCAN (with rVV10 under a sheet), in cells about 1 nm wide, but for steps and ordered layers. A learned potential first relaxed any defects and roughness, and annealed or melted any cover that was laid at random, which may have ordered. All methods share those structures. Faces and their endings were chosen by their geometry, and not by their energies. drift_lost is 0 for a face that keeps every electron's velocity along it, and 1 for a diffuse one, and it passes 1 where electrons are turned back. One minus it is the specularity that gives a thick film the same resistivity under Fuchs' boundary condition on this crystal's own Fermi surface. That isn't the one that the free-electron formula would fit, nor the share that keeps its wavevector. The added resistivity times the thickness is for one such face on a film that is much thicker than the mean free path, and doesn't depend on that path. Both are means over the current's directions in the face, unless one is named. A point defect's cross-section is the rise in drift_lost over the flat bare face's, times the area for each defect. The atoms are frozen. Left out are roughness on scales beyond the cell, any conduction by surface states or by a covering layer itself, collisions while an electron lingers at the face, and a thin film's own quantised bands. This method missed its lab check. The main method differed from 14 measured rises in resistivity of thin single-crystal films, of 6 elemental metals, by a factor of 1.8 on average (all too low), with a guessed roughness or cover and the other face diffuse. In the one magnet it was over fourfold too low. It differed from 12 measured effects of covering or roughening a face by a factor of 2.0 on average, and on differences between one metal's covers did hardly better than predicting none. Nearly all of those measurements are from one laboratory. No compound has a firm check. Earlier calculations of scattering at faces missed too. For adsorbates in eight small cells, a cutoff of 570 eV, a thicker slab and a denser self-consistent mesh each moved drift_lost by at most 1.5%, four times the summed k-points by at most 3% (but one bare face's by 7%), and a deeper and finer relaxation by at most 6%. Cells 1.5 times as wide moved it by at most 3% for four rough faces and by +13% for an oxidised one, and raised four lone adsorbates' cross-sections by 0 to 23%. A smearing of 0.2 eV can itself change a face's reflections. Quantum wave packets, in tight-binding models fitted to DFT, were run on wide unrelaxed films 4 to 10 nm thick, with a lifetime of 15 fs. Their rise over the bulk's resistivity was the following multiple of this model's for the same finite film: 1.07 to 1.4 for rough Cu(111) and Cu(100), 1.4 to 1.6 for rough Rh(111), 1.6 to 2.4 for rough Mo(100), 0.8 to 0.9 for flat Cu(111), 1.2 to 1.3 for flat Rh(111), and 1.6 to 1.9 for flat Mo(100). On flat Cu(100) they gave a rise of 2 to 4%, where this model gives under 0.5%."], "members": [{"member": "W(110)", "note": "It has one in each 7.1 Å². The layer's amount and order were imposed, and its stability wasn't tested. The layer was given the face's own period, so it can change no wavevector along it, as one with a moiré or with disorder could.", "r²SCAN": 0.053, "PBEsol": 0.073, "LAK": 0.034, "PBEsol+SOC": 0.044}, {"member": "W(100)", "note": "It has one in each 10.0 Å². In this cell the flat bare face is unreconstructed, though in a wider one it reconstructs, and its drift_lost in r²SCAN is then 0.43 at the Fermi level. The layer's amount and order were imposed, and its stability wasn't tested. The layer was given the face's own period, so it can change no wavevector along it, as one with a moiré or with disorder could.", "r²SCAN": 0.772, "PBEsol": 0.761, "LAK": 0.736, "PBEsol+SOC": 0.731}], "agreement": {"margin": 0.02, "all methods": {"on_each_member's_sign": {"agree": 2, "disagree": 0}, "on_each_pair's_order": {"agree": 1, "disagree": 0}}, "PBEsol against r²SCAN": {"on_each_member's_sign": {"agree": 2, "disagree": 0}, "on_each_pair's_order": {"agree": 1, "disagree": 0}, "mean_difference": 0.0045, "mean_absolute_difference_as_percent_of_the_mean_size": 3.8, "mean_absolute_difference_in_changes_between_members_as_percent_of_their_mean_size": 4.3}, "LAK against r²SCAN": {"on_each_member's_sign": {"agree": 2, "disagree": 0}, "on_each_pair's_order": {"agree": 1, "disagree": 0}, "mean_difference": -0.0275, "mean_absolute_difference_as_percent_of_the_mean_size": 6.7, "mean_absolute_difference_in_changes_between_members_as_percent_of_their_mean_size": 2.4}, "PBEsol+SOC against r²SCAN": {"on_each_member's_sign": {"agree": 2, "disagree": 0}, "on_each_pair's_order": {"agree": 1, "disagree": 0}, "mean_difference": -0.025, "mean_absolute_difference_as_percent_of_the_mean_size": 6.1, "mean_absolute_difference_in_changes_between_members_as_percent_of_their_mean_size": 4.5}}}, {"quantity": "one face's added resistivity times the film's thickness, in µΩ cm nm", "methods_and_checks": ["Plane-wave PAW DFT in the DFT code gave the probabilities with which the face reflects each Bloch state at the Fermi level of a half-infinite crystal into each other one. Boltzmann's equation then gave what that costs a current along the face, with the crystal's own band velocities and one mean free path for all states. Nothing is fitted. Structures were relaxed in r²SCAN (with rVV10 under a sheet), in cells about 1 nm wide, but for steps and ordered layers. A learned potential first relaxed any defects and roughness, and annealed or melted any cover that was laid at random, which may have ordered. All methods share those structures. Faces and their endings were chosen by their geometry, and not by their energies. drift_lost is 0 for a face that keeps every electron's velocity along it, and 1 for a diffuse one, and it passes 1 where electrons are turned back. One minus it is the specularity that gives a thick film the same resistivity under Fuchs' boundary condition on this crystal's own Fermi surface. That isn't the one that the free-electron formula would fit, nor the share that keeps its wavevector. The added resistivity times the thickness is for one such face on a film that is much thicker than the mean free path, and doesn't depend on that path. Both are means over the current's directions in the face, unless one is named. A point defect's cross-section is the rise in drift_lost over the flat bare face's, times the area for each defect. The atoms are frozen. Left out are roughness on scales beyond the cell, any conduction by surface states or by a covering layer itself, collisions while an electron lingers at the face, and a thin film's own quantised bands. This method missed its lab check. The main method differed from 14 measured rises in resistivity of thin single-crystal films, of 6 elemental metals, by a factor of 1.8 on average (all too low), with a guessed roughness or cover and the other face diffuse. In the one magnet it was over fourfold too low. It differed from 12 measured effects of covering or roughening a face by a factor of 2.0 on average, and on differences between one metal's covers did hardly better than predicting none. Nearly all of those measurements are from one laboratory. No compound has a firm check. Earlier calculations of scattering at faces missed too. For adsorbates in eight small cells, a cutoff of 570 eV, a thicker slab and a denser self-consistent mesh each moved drift_lost by at most 1.5%, four times the summed k-points by at most 3% (but one bare face's by 7%), and a deeper and finer relaxation by at most 6%. Cells 1.5 times as wide moved it by at most 3% for four rough faces and by +13% for an oxidised one, and raised four lone adsorbates' cross-sections by 0 to 23%. A smearing of 0.2 eV can itself change a face's reflections. Quantum wave packets, in tight-binding models fitted to DFT, were run on wide unrelaxed films 4 to 10 nm thick, with a lifetime of 15 fs. Their rise over the bulk's resistivity was the following multiple of this model's for the same finite film: 1.07 to 1.4 for rough Cu(111) and Cu(100), 1.4 to 1.6 for rough Rh(111), 1.6 to 2.4 for rough Mo(100), 0.8 to 0.9 for flat Cu(111), 1.2 to 1.3 for flat Rh(111), and 1.6 to 1.9 for flat Mo(100). On flat Cu(100) they gave a rise of 2 to 4%, where this model gives under 0.5%."], "members": [{"member": "W(110)", "note": "It has one in each 7.1 Å². The layer's amount and order were imposed, and its stability wasn't tested. The layer was given the face's own period, so it can change no wavevector along it, as one with a moiré or with disorder could.", "r²SCAN": 0.77, "PBEsol": 0.98, "LAK": 0.56, "PBEsol+SOC": 0.7}, {"member": "W(100)", "note": "It has one in each 10.0 Å². In this cell the flat bare face is unreconstructed, though in a wider one it reconstructs, and its drift_lost in r²SCAN is then 0.43 at the Fermi level. The layer's amount and order were imposed, and its stability wasn't tested. The layer was given the face's own period, so it can change no wavevector along it, as one with a moiré or with disorder could.", "r²SCAN": 15.01, "PBEsol": 13.18, "LAK": 16.87, "PBEsol+SOC": 14.77}], "agreement": {"margin": 0.3, "all methods": {"on_each_member's_sign": {"agree": 2, "disagree": 0}, "on_each_pair's_order": {"agree": 1, "disagree": 0}}, "PBEsol against r²SCAN": {"on_each_member's_sign": {"agree": 2, "disagree": 0}, "on_each_pair's_order": {"agree": 1, "disagree": 0}, "mean_difference": -0.81, "mean_absolute_difference_as_percent_of_the_mean_size": 12.9, "mean_absolute_difference_in_changes_between_members_as_percent_of_their_mean_size": 14.3}, "LAK against r²SCAN": {"on_each_member's_sign": {"agree": 2, "disagree": 0}, "on_each_pair's_order": {"agree": 1, "disagree": 0}, "mean_difference": 0.825, "mean_absolute_difference_as_percent_of_the_mean_size": 13.1, "mean_absolute_difference_in_changes_between_members_as_percent_of_their_mean_size": 14.5}, "PBEsol+SOC against r²SCAN": {"on_each_member's_sign": {"agree": 2, "disagree": 0}, "on_each_pair's_order": {"agree": 1, "disagree": 0}, "mean_difference": -0.155, "mean_absolute_difference_as_percent_of_the_mean_size": 2.0, "mean_absolute_difference_in_changes_between_members_as_percent_of_their_mean_size": 1.2}}}]}